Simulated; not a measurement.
{"formula": "YIr2", "space_group": "Fd-3m", "property": "relaxed structure and ground state", "method": {"name": "PBE+D3", "program": "dft", "in_general": "The crystal is relaxed with density functional theory in a plane-wave PAW code, using PBE+D3, with spin. That is PBE, a GGA functional, with the D3(BJ) correction for dispersion forces. DFT starts from a learned potential's guess (PET-MAD or PET-OMat) where that lies near the starting structure, and from the starting structure too where the guess goes far. A few collinear magnetic orders are tried wherever a moment survives, and the relaxation keeps the starting symmetry unless such an order lowers it. All this is at 0 K, for perfectly ordered crystals, without zero-point energy, spin–orbit coupling or a Hubbard U."}, "values": {"volume_Å3_per_atom": 17.66, "density_g_per_cm3": 14.84, "formation_energy_eV_per_atom": -0.796, "band_gap_eV": 0.0, "magnetic_order": "none"}, "structure": {"origin_choice": 2, "cell": {"a": 7.512}, "sites": [["Y", "8a", 0.125, 0.125, 0.125], ["Ir", "16d", 0.5, 0.5, 0.5]], "relaxed_in": "PBE+D3", "starting_structure": "a measured one from the Crystallography Open Database", "before_relaxation": {"space_group": "Fd-3m", "origin_choice": 2, "cell": {"a": 7.5}, "sites": [["Y", "8a", 0.125, 0.125, 0.125], ["Ir", "16d", 0.5, 0.5, 0.5]]}}, "measured": ["Measured at an unlisted temperature: a = 7.500 Å (Compton and Matthias, Acta Crystallographica 12, 651, 1959; COD 2310885). The relaxed volume is 0.5% larger."], "notes_on_the_results": {"notes": ["Relaxed YIr₂: space group Fd-3m, 6 atoms in the primitive cell, 17.66 Å³ per atom, 14.84 g/cm³", "Neighbours: Y has 12 Ir at 3.11 Å and 4 Y at 3.25 Å. Ir has 6 Ir at 2.66 Å and 6 Y at 3.11 Å [icosahedron].", "Formation energy: −0.796 eV per atom, from hcp Y (space group P6_3/mmc) and fcc Ir (space group Fm-3m).", "Magnetism: no moments. No lower state came from starting with parallel spins.", "Band gap (PBE+D3): none, so it is a metal. The density of states at the Fermi level, averaged over about 0.1 eV, is 0.55 per eV per atom."]}, "run_times": {"this_calculation": ["PBE+D3 single point, 5 runs (6 atoms): from 4 s (5×5×5 k-mesh, spin-polarised) to 8 s (1,024 k-points) on 4 vCPUs (AMD EPYC), summing to 31 s.", "PBE+D3 relaxation (6 atoms, 7×7×7 k-mesh, 4 steps): 6 s on 4 vCPUs (AMD EPYC).", "PBE+D3 single point with band energies (6 atoms, 432 k-points, bands at 83 k-points): 8 s on 4 vCPUs (AMD EPYC).", "s-dftd3, D3 dispersion energies at several volumes (6 atoms): 1 s on 4 vCPUs (AMD EPYC).", "Together these used 3.1 vCPU-minutes."]}}